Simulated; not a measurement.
{"formula": "AgMnO4", "space_group": "P2_1/c", "property": "point defect", "of": {"defect": "S on O's site", "site": ["O", "4e", 0.1973, 0.646, 0.0892]}, "method": {"name": "r²SCAN supercell at one k-point, searched from several starting structures in PBEsol, corrected for its size, and set against HSE06's band edges", "program": "VASP 6.6.1, with our DFT code for the band edges and the permittivity, and pydefect 0.10.1 for the correction", "known_error": "This sort of defect wasn't checked systematically, but donors' levels deeper than 0.1 eV were 0.4 eV from measured ones on average, and anion vacancies' 0.6 eV; formation energies were 0.5 eV off for Schottky and Frenkel pairs, nearly all in halides, and a like calculation of neutral oxygen vacancies was 0.8 eV off."}, "notes": ["Each charge's spin was chosen at a k-point that splits degenerate levels, and in PBEsol unless another came close there, so a higher one may be the true one. An electron that might trap itself beside it wasn't sought. Only the nearest neighbours are listed, so longer bonds may be left out.", "The remaining notes are on the crystal's structure and ground state.", "r²SCAN puts Cu's and Ag's filled d levels too high, so such a compound's gap is typically 0.8 to 1.5 eV too narrow, and can close."], "caution": "Some of these results are doubtful; see the notes after them.", "values": {"stable_charges": null, "transition_levels": null, "formation_energy_with_fermi_level_at_valence_band_top_eV": null, "formation_energy_with_fermi_level_in_mid_gap_eV": null}, "structure": {"cell": {"a": 5.568, "b": 8.269, "c": 8.687, "beta": 126.11}, "sites": [["Ag", "4e", 0.0986, 0.0395, 0.343], ["Mn", "4e", 0.3915, 0.6884, 0.6532], ["O", "4e", 0.1973, 0.646, 0.0892], ["O", "4e", 0.23, 0.5612, 0.4826], ["O", "4e", 0.2818, 0.2264, 0.788], ["O", "4e", 0.4212, 0.6152, 0.8369]], "relaxed_in": "r²SCAN", "starting_structure": "a measured one from the Crystallography Open Database"}, "ground_state": {"method": "r²SCAN", "program": "our DFT code", "energy_above_hull_meV_per_atom": 75, "magnetic_order": "none"}, "notes_on_the_results": {"notes": ["Charges from +4 to −2 were calculated, in a supercell of 96 atoms whose images lie 11.1 Å apart. There, at one mean-value k-point, away from Γ, VASP relaxed 30 defect structures with PBEsol, and then, with r²SCAN, the best at each charge that the defect held. A relaxation stops, often at its first step in the second functional, once it is predicted to gain under 4 meV more in the first or 8 meV in the second, and that gain is counted. One that runs out of steps may have up to 50 meV left. The size correction (after Kumagai and Oba) uses a static permittivity of 9.5 to 12.7 by axis. Of three sites it is on the one that is lowest at a charge of 0, by 0.04 and 0.10 eV in PBEsol. Its other charges were started only there, and on another site its levels may differ. Of the four sites that O has, only three were calculated.", "The band edges are HSE06's, by our DFT code, 1.4 eV apart. Aligned by the mean electrostatic potential, HSE06's valence-band top lies 0.52 eV below r²SCAN's, and its conduction-band bottom 0.21 eV above r²SCAN's, whose gap is 0.71 eV with the supercell's settings. Unless it is said below, a deep level stays put while those edges move, so its depth changes by that edge's shift.", "The defect's levels aren't settled, since the search for a trapped hole found only one that has at most a quarter of its orbital on any one atom, and whose depth this method can't give.", "What follows is what came out all the same, and none of it is settled. As the Fermi level rises through the gap, the defect's charge goes from +2 to 0. (+2/0) lies 1.20 eV above the valence-band top and 0.24 eV below the conduction-band bottom. It takes more than one electron at once (negative U), and there the charge +1 lies 0.16 eV higher.", "At a charge of 0, it has 1 Mn at 2.04 Å and 2 Ag at 2.35 to 2.47 Å, where O had 1 Mn at 1.63 Å and 2 Ag at 2.23 to 2.42 Å. At a charge of +2, with four unpaired electrons and 66% of the atoms' spin on two Mn, it has 2 O at 1.50 to 1.53 Å, where O had 1 Mn at 1.63 Å (of which 1 Mn is now 3.12 Å away), and lies 1.3 Å off the site, and one Mn atom has moved 1.2 Å away from the defect's site.", "Formation energy, not settled: 7.08 eV with the Fermi level in mid-gap (5.65 eV at the valence-band top and 8.04 eV at the conduction-band bottom), with chemical potentials, counted from the elements at 0 K, of −6.24 eV for S and 0.00 eV for O, in equilibrium with solid MnO₂ from the Materials Project, solid Ag₄Mn₃O₈ from the Materials Project and solid Ag₂SO₄ from the Materials Project. By these energies the crystal can't form from O₂ at 1000 K and 1 bar (−1.10 eV for O), so, of the growths that its competing phases allow, the one that needs the least of that gas is taken, whether or not it is the best. These energies put the crystal 68 meV per atom above its competing phases of other formulas, so it is taken as level with them, which narrows the chemical potentials' range or fixes them.", "At a charge of 0 the defect can capture a hole from the valence-band top, which frees 1.03 eV. Its luminescence isn't settled, since its levels aren't, so these numbers are only for information. The atoms then move, by 6.7 amu^½ Å in mass-weighted distance, and give 0.63 eV to phonons, so the emission peaks at 0.40 eV. By the forces that set off that motion, the phonons' mean energy is 13 meV, and so the Huang–Rhys factor is 49. That makes the band 0.21 eV wide at half its height in the cold, and 0.43 eV at 300 K. The two states' parabolas cross 0.06 eV up, which is the classical barrier to capture without light. Any error in HSE06's gap passes into these energies. This capture is at the level (+1/0), 1.03 eV above the valence-band top and 0.40 eV below the conduction-band bottom. That isn't among the levels above, since the state at a charge of +1 misses being stable by 0.16 eV where it comes nearest. In that state, with one unpaired electron and 59% of the atoms' spin on two Mn, it has 1 O at 1.63 Å, where O had 1 Mn at 1.63 Å (of which 1 Mn is now 2.17 Å away), and lies 0.8 Å off the site.", "These further numbers aren't settled. At a charge of +1 the search for a trapped hole found one that is bound by 0.12 eV, but only 14% of it lies on its leading atom. The distortion that traps the hole costs 0.14 eV, so that its light would peak at 1.18 eV.", "Another form of this crystal is 5 meV per atom lower, so this one may be unstable to a distortion that this supercell can't hold."]}, "run_times": {"this_property": ["Our DFT code, r²SCAN single point (24 atoms, 36 k-points): 14 s on 4 vCPUs (Intel Xeon 6975P-C).", "Our DFT code, HSE06 single point with band energies (24 atoms, 54 k-points, bands at 2 k-points): 3.3 min on 16 vCPUs (AMD EPYC).", "Our DFT code, r²SCAN single point with band energies (24 atoms, 60 k-points, bands at 4 k-points): 20 s on 16 vCPUs (Intel Xeon).", "Our DFT code, r²SCAN DFPT Γ-point phonons, permittivity and Born charges with their ground state (24 atoms, 120 k-points, further k-points of its own for the field's response): 10 min on 16 vCPUs (Intel Xeon).", "pydefect, finite-size charge corrections, 35 runs: 2 to 4 s each on 4 vCPUs, summing to 95 s.", "Its runs, timed or not, include those on the perfect crystal, and any on an element, but not those behind its hull of competing phases."]}}